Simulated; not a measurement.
{"formula": "LiFe2F6", "space_group": "P4_2nm", "property": "surface energy and band edges", "of": {"face": "(1 0 0)", "termination": "3 F, with LiFe2 at 0.93 Å beneath it as cut"}, "method": {"name": "r²SCAN+U (U = 2.5 eV on Fe) on a slab", "program": "dft", "known_error": "Magnets with a gap are untested, and on ten faces of other crystals ionisation energies were on average 0.8 eV too low in r²SCAN and 0.4 eV off in HSE06, and up to 1.7 and 1.1 too low. No slab in those tests had a U."}, "notes": ["The slab was started in the crystal's magnetic order, and no other was tried at the face.", "The band edges are the crystal's own, and leave out the face's states in the gap.", "The moments are sizes, for each element's outermost atoms, however deep those lie. Each is within a sphere whose radius is about 0.4 of its atom's shortest bond, so a change in that bond at the face changes the value by that alone.", "The cut breaks 9.2 Fe–F (1.93 to 2.01 Å) and 4.6 Li–F (1.99 Å) bonds per nm², for the two new faces together.", "The slab is bare and stoichiometric. A learned potential (PET-OMat) chose its cut and starting positions, from which r²SCAN+U relaxed it, with its middle held. A reconstruction may have been missed.", "The remaining notes are on the crystal's structure and ground state.", "In our tests on five chlorides and bromides, the gap in r²SCAN with a U was up to 1.5 eV too narrow. We have tested no fluoride, whose gap may be several eV too narrow.", "r²SCAN+U can choose the wrong magnetic order, or give one to a crystal that really has none."], "caution": "Some of these results are doubtful; see the notes after them.", "structure": {"cell": {"a": 4.666, "c": 9.287}, "sites": [["Li", "2a", 0, 0, 0], ["Fe", "2a", 0, 0, 0.3301], ["Fe", "2a", 0, 0, 0.6624], ["F", "4c", 0.1986, 0.1986, 0.5072], ["F", "4c", 0.1952, 0.1952, 0.8222], ["F", "4c", 0.2074, 0.2074, 0.1606]], "relaxed_in": "r²SCAN+U (U = 2.5 eV on Fe)", "starting_structure": "a measured one from the Crystallography Open Database", "slab": {"atoms": 90, "thickness_A": 23.3, "surface_cell": {"a": 4.67, "b": 9.29, "gamma": 90.0}}}, "values": {"surface_energy_J_per_m2": 0.7, "ionisation_energy_eV": 6.54, "electron_affinity_eV": 5.59, "gap_at_face_eV": 0.85, "filled_surface_states_above_valence_top_eV": 0.1, "tensile_surface_stress_averaged_over_directions_N_per_m": 0.2, "outer_atoms_move_out_from_slab_middle_A": {"F": {"least": 0.02, "greatest": 0.14}}, "moment_within_spheres_of_topmost_atoms_μB": {"Fe": {"least": 3.31, "greatest": 3.94}}, "their_moment_within_spheres_in_the_crystal_μB": {"Fe": {"least": 3.46, "greatest": 4.08}}}, "ground_state": {"method": "r²SCAN+U", "program": "dft", "energy_above_hull_meV_per_atom": 0, "magnetic_order": "antiferromagnetic"}, "notes_on_the_results": {"notes": ["Those differ slightly, which adds to the error of any difference between the runs, and can by itself fail a check.", "A calculation of the band edges in HSE06 failed.", "In the slab's middle, the orbitals that have a U started from the crystal's own filling. Near its faces they went on from a thinner slab's, which had started from that too. The free atoms were slightly shaken. Some or all of the outer Fe ions ended in another filling than the crystal's. The outer ions' other fillings weren't searched, and one may lie lower."]}, "run_times": {"this_property": ["The learned potential PET-OMat, first guess at the structure, which DFT may not use (18 atoms): 8 s on 4 vCPUs (AMD EPYC).", "The learned potential PET-OMat, screening and relaxations of candidate slabs, 4 runs: from 46 s (at most 96 atoms, 1 face) to 3.8 min (at most 96 atoms, 11 faces) on 16 vCPUs (Intel Xeon), summing to 8.3 min.", "r²SCAN+U relaxation in a fixed cell, with its SCF unconverged (72 atoms, 12 k-points, spin-polarised, cell with vacuum): 35 min on 16 vCPUs (Intel Xeon).", "r²SCAN+U relaxation in a fixed cell (72 atoms, 12 k-points, spin-polarised, cell with vacuum, 11 steps): 4.6 h on 32 vCPUs (Intel Xeon).", "r²SCAN+U single point, 15 runs (spin-polarised): from 21 s (18 atoms, 196 k-points) to 8.2 min (54 atoms, 144 k-points, cell with vacuum) on 16 vCPUs, summing to 32 min.", "r²SCAN+U single point (108 atoms, 25 k-points, spin-polarised, cell with vacuum): 4.6 min on 32 vCPUs (AMD EPYC).", "r²SCAN+U relaxation in a fixed cell, 10 runs (spin-polarised): from 87 s (18 atoms, 224 k-points, 7 steps) to 68 min (108 atoms, 12 k-points, cell with vacuum, 9 steps) on 16 vCPUs, summing to 1.9 h.", "r²SCAN+U single point with band energies, 4 runs (spin-polarised): from 12 s (18 atoms, 128 k-points, bands at 1 k-point) to 10 min (108 atoms, 20 k-points, bands at 17 k-points, cell with vacuum) on 16 vCPUs, summing to 23 min.", "r²SCAN+U single point with band energies (18 atoms, 75 k-points, bands at 1 k-point, spin-polarised): 51 s on 4 vCPUs (Intel Xeon).", "HSE06 single point with band energies (18 atoms, 75 k-points, bands at 6 k-points, spin-polarised): 51 s on 16 vCPUs (AMD EPYC).", "HSE06 single point, with its SCF unconverged, 4 runs (spin-polarised, cell with vacuum): from 11 min to 19 min (both of those: 54 atoms, 8 k-points) on 16 vCPUs (AMD EPYC), summing to 62 min.", "r²SCAN+U single point, with its SCF unconverged (54 atoms, 49 k-points, spin-polarised, cell with vacuum): 35 min on 16 vCPUs (AMD EPYC).", "r²SCAN+U single point, out of memory (54 atoms, 49 k-points, spin-polarised, cell with vacuum): 4 s on 16 vCPUs (AMD EPYC).", "r²SCAN+U single point (54 atoms, 49 k-points, spin-polarised, cell with vacuum): 8.6 min on 16 vCPUs (AMD EPYC).", "r²SCAN+U single point, 2 runs (spin-polarised, cell with vacuum): 33 min (54 atoms, 144 k-points) and 3.0 h (108 atoms, 81 k-points) on 32 vCPUs (Intel Xeon).", "HSE06 single point (36 atoms, 25 k-points, spin-polarised, cell with vacuum): 94 min on 16 vCPUs (AMD EPYC).", "Together these used 375 vCPU-hours.", "These runs were for 4 cuts of its faces together."]}}